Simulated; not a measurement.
{"material": "amorphous SiO₂/largely crystalline HfO₂ with an oxide layer of 50% Ag and 50% Mg", "family": "dipole layers between amorphous silica and largely crystalline hafnia", "design": {"dopant": "Mg", "codopant": "Ag", "share": 50}, "added_cations_1e14_per_cm2": {"Ag": 3.63, "Mg": 3.63}, "method": "Learned potentials made this structure. NEP89 quenched the two films, and PET-MAD relaxed them, and then, with every mass set to 25 u, melted the middle of the stack at 5000 K, held it at 3200 K for 4.5 ps, cooled it to 1400 K in 9 ps and then to 100 K, and relaxed it. r²SCAN at 500 eV (PAW, Γ point, dipole correction) then relaxed it for up to 12 steps, towards 0.12 eV/Å. Atoms tagged 0 stayed where the potentials put them, and those tagged 2 moved as one body. The undoped stacks' and crystalline oxides' values were calculated beforehand in the DFT code, with the same PAW files. A threshold shift is the vacuum step of a blank, which is the same stack with a layer of HfO₂, less this stack's.", "check_against_measurements": "This method missed its check: for six elements, differences between mean shifts were 0.32 V off, where 0.25 was allowed and predicting no change gives 0.44. That supports a large change's direction, and not its size. The other quantities are unchecked. No measured shift was compared for Ag.", "limits": "There is no silicon channel, gate metal or fixed charge, and the layer was put at the interface by hand. The potentials have no explicit long-range electrostatics. PET-MAD's energies favour large dipoles more than r²SCAN's do, so it probably exaggerates differences between layers. The slab's free faces can set its gap. The melt's height is fixed by an assumed volume for each oxide, which the added thickness mostly repeats.", "note": "This is one small glass. Its step scatters from glass to glass by 0.6 to 1.2 V, depending on the layer, so only the mean of many is a prediction. A state's shares are as the DFT code divides it among the atoms, and another division would give other shares.", "zero_of_the_shifts": "The blank only adds HfO₂ to HfO₂, which should shift nothing, yet its vacuum step lies 0.26 ± 0.05 V from that of the stack with no layer, for an unknown cause. So the zero of these shifts is unsure by about that much, and those from the blank were mostly more negative than the measured ones.", "threshold_shift_of_all_cells_V": {"mean": -0.776, "standard_error": 0.081, "cells": 123, "mean_from_the_stack_with_no_layer": -0.506}, "r2SCAN": {"vacuum_step_hafnia_less_silica_eV": -2.208, "slab_gap_eV": 2.574, "highest_filled_state_shares": {"Si": 0.02, "O": 0.49, "Hf": 0.01, "Ag": 0.48, "Mg": 0.0}, "lowest_empty_state_shares": {"Si": 0.03, "O": 0.42, "Hf": 0.06, "Ag": 0.47, "Mg": 0.02}, "threshold_shift_V": 0.68, "largest_force_left_eV_per_angstrom": 0.216, "dopants": {"Ag": {"effective_coordination_number": 3.23, "oxygen_bond_angstrom": 2.314, "share_of_its_oxygens_on_Si": 0.75, "share_of_its_oxygens_on_Hf": 0.42}, "Mg": {"effective_coordination_number": 4.15, "oxygen_bond_angstrom": 1.987, "share_of_its_oxygens_on_Si": 0.38, "share_of_its_oxygens_on_Hf": 0.75}}, "Si_O_Si_bridges": 42, "oxygens_on_one_Si": 12, "O_O_bonds": 0}, "structure_from_the_learned_potentials": {"cell_angstrom": [10.5, 10.5, 28.0], "elements": "Si O O O O O O O O O Si O Si O O Si Si Si O O O O Si O O O O O Si O O Si O O O Si Si O O O O O O O O Si O Si O O Si Si Si O Si Si Si Si O O Si O O Si O O O Si O O Si O O O Hf Hf Hf O O Hf Hf O O O O Hf O O O Hf O O Hf O O O Hf O O Hf Hf Hf O Hf O O O O Hf O Hf O O O Hf Hf O O O O Hf O Hf O Hf O O O O Hf O O O O O O O Hf O O O O Hf Hf Ag Ag O Mg O O Mg Ag O O O Mg Mg Ag", "tags": "10111111100010110000100100100100111111000100100010111111100011001100011121121111111122221112121212122121122122222111212221212212122211211121122211111111111111", "positions_angstrom": [[6.047, 3.73, 11.339], [1.604, 3.578, 8.46], [8.978, 1.651, 9.45], [10.166, 3.701, 10.357], [5.924, 3.747, 12.986], [8.099, 9.705, 9.708], [7.525, 0.111, 12.129], [5.869, 5.04, 10.394], [5.602, 9.394, 10.417], [5.848, 6.997, 8.823], [1.526, 3.075, 6.927], [8.261, 9.441, 5.196], [9.02, 2.621, 10.721], [1.726, 1.472, 6.862], [9.935, 6.42, 11.582], [0.498, 6.699, 12.761], [8.939, 3.014, 5.842], [4.393, 4.19, 6.869], [9.164, 0.213, 7.319], [5.529, 4.785, 5.81], [3.829, 0.661, 10.439], [5.599, 0.946, 6.024], [9.341, 0.075, 5.701], [1.132, 0.934, 17.174], [7.541, 5.536, 7.38], [2.897, 3.779, 6.263], [4.733, 2.905, 10.904], [0.413, 10.182, 5.439], [8.28, 0.438, 8.639], [1.89, 6.994, 12.001], [4.138, 5.215, 8.102], [7.196, 8.347, 5.828], [0.421, 5.82, 9.156], [7.331, 8.075, 11.871], [1.0, 0.237, 10.012], [3.9, 1.72, 11.609], [1.398, 9.38, 9.323], [4.826, 1.338, 12.979], [1.435, 9.415, 7.679], [3.192, 10.084, 5.791], [8.231, 4.339, 5.139], [9.602, 1.969, 12.086], [5.116, 2.912, 7.565], [6.744, 0.899, 8.354], [8.487, 6.804, 9.485], [7.1, 5.345, 5.82], [7.702, 2.66, 6.866], [7.386, 6.855, 8.324], [2.936, 8.918, 9.72], [7.171, 6.848, 5.14], [0.949, 4.395, 9.681], [4.877, 5.862, 9.375], [0.964, 9.359, 14.072], [7.53, 3.21, 10.985], [4.263, 9.841, 9.617], [10.017, 6.883, 9.995], [7.14, 9.446, 11.031], [1.708, 10.411, 6.423], [7.702, 8.119, 7.357], [9.097, 1.572, 5.05], [5.714, 2.43, 13.939], [3.95, 5.587, 12.685], [4.488, 10.1, 8.02], [6.295, 1.896, 7.163], [0.278, 8.271, 9.785], [2.519, 9.508, 13.694], [5.653, 8.899, 5.846], [4.717, 10.113, 6.411], [10.487, 3.394, 6.353], [2.073, 4.612, 10.866], [2.941, 5.881, 11.483], [3.715, 6.521, 10.232], [4.699, 5.995, 22.95], [1.121, 6.128, 19.361], [5.062, 2.346, 17.325], [6.138, 9.498, 21.423], [10.435, 2.631, 17.254], [5.934, 4.269, 17.345], [8.849, 6.298, 18.76], [7.525, 0.749, 18.854], [0.029, 7.562, 18.526], [0.799, 9.396, 15.671], [0.142, 0.038, 13.325], [6.263, 6.08, 19.259], [2.258, 5.997, 22.898], [0.888, 2.497, 21.418], [9.95, 9.497, 22.949], [5.023, 0.748, 21.132], [3.475, 2.637, 18.447], [5.224, 9.438, 17.118], [9.266, 1.052, 18.154], [10.272, 7.747, 21.135], [4.837, 6.128, 17.334], [5.024, 7.746, 21.136], [1.314, 4.088, 16.854], [10.274, 4.248, 21.134], [8.674, 0.831, 13.634], [2.258, 2.497, 22.891], [3.596, 5.572, 18.651], [8.804, 4.245, 22.527], [6.141, 2.497, 21.428], [7.46, 4.426, 18.777], [9.95, 5.996, 22.949], [7.448, 7.716, 18.75], [0.756, 7.008, 16.815], [5.023, 4.246, 21.135], [2.299, 0.744, 20.936], [6.419, 0.771, 17.203], [0.889, 5.998, 21.423], [2.258, 9.5, 22.896], [3.551, 4.244, 22.524], [7.508, 2.499, 22.905], [7.551, 4.242, 20.942], [8.501, 9.88, 15.045], [2.268, 0.89, 18.718], [1.626, 5.661, 15.755], [7.551, 0.752, 20.943], [0.992, 2.523, 19.24], [7.55, 7.746, 20.942], [4.698, 9.496, 22.947], [3.552, 0.745, 22.521], [8.87, 3.746, 17.706], [6.138, 5.995, 21.425], [6.529, 2.512, 19.205], [3.552, 7.745, 22.525], [7.508, 9.5, 22.896], [6.43, 9.507, 19.222], [2.301, 4.248, 20.937], [8.958, 8.91, 17.988], [8.803, 7.746, 22.526], [9.952, 2.495, 22.947], [10.272, 0.746, 21.131], [4.015, 8.026, 17.836], [3.575, 5.936, 15.781], [4.699, 2.494, 22.95], [1.15, 9.258, 19.191], [7.163, 1.927, 14.321], [9.783, 10.309, 16.472], [7.508, 5.998, 22.898], [6.414, 7.616, 17.052], [4.978, 9.518, 15.216], [2.301, 7.746, 20.941], [0.888, 9.497, 21.422], [8.804, 0.746, 22.526], [3.797, 7.602, 14.063], [1.522, 3.607, 13.175], [0.199, 7.979, 13.654], [2.87, 7.302, 19.182], [9.747, 1.687, 15.57], [0.735, 5.498, 13.895], [0.823, 0.927, 11.723], [5.74, 6.781, 12.3], [2.444, 1.915, 12.262], [4.747, 2.391, 15.288], [3.92, 0.368, 17.645], [3.813, 0.258, 14.329], [2.254, 4.197, 18.922], [6.723, 8.736, 13.994]]}, "structure_after_r2SCAN": {"cell_angstrom": [10.5, 10.5, 28.0], "elements": "Si O O O O O O O O O Si O Si O O Si Si Si O O O O Si O O O O O Si O O Si O O O Si Si O O O O O O O O Si O Si O O Si Si Si O Si Si Si Si O O Si O O Si O O O Si O O Si O O O Hf Hf Hf O O Hf Hf O O O O Hf O O O Hf O O Hf O O O Hf O O Hf Hf Hf O Hf O O O O Hf O Hf O O O Hf Hf O O O O Hf O Hf O Hf O O O O Hf O O O O O O O Hf O O O O Hf Hf Ag Ag O Mg O O Mg Ag O O O Mg Mg Ag", "tags": "10111111100010110000100100100100111111000100100010111111100011001100011121121111111122221112121212122121122122222111212221212212122211211121122211111111111111", "positions_angstrom": [[6.018, 3.767, 11.269], [1.604, 3.578, 8.46], [8.996, 1.641, 9.445], [10.096, 3.767, 10.304], [5.934, 3.825, 12.899], [8.076, 9.706, 9.708], [7.36, 0.191, 12.062], [5.896, 5.092, 10.362], [5.547, 9.375, 10.414], [5.848, 6.997, 8.823], [1.526, 3.075, 6.927], [8.261, 9.441, 5.196], [8.993, 2.648, 10.684], [1.726, 1.472, 6.862], [9.808, 6.551, 11.559], [0.409, 6.59, 12.7], [8.939, 3.014, 5.842], [4.393, 4.19, 6.869], [9.164, 0.213, 7.319], [5.529, 4.785, 5.81], [3.863, 0.748, 10.326], [5.599, 0.946, 6.024], [9.341, 0.075, 5.701], [0.884, 1.246, 16.98], [7.541, 5.536, 7.38], [2.897, 3.779, 6.263], [4.616, 3.056, 10.849], [0.413, 10.182, 5.439], [8.28, 0.438, 8.639], [1.8, 6.902, 11.961], [4.138, 5.215, 8.102], [7.196, 8.347, 5.828], [0.48, 5.871, 9.206], [7.3, 8.119, 11.876], [1.004, 0.309, 9.92], [3.864, 1.797, 11.494], [1.391, 9.417, 9.305], [4.796, 1.436, 12.841], [1.435, 9.415, 7.679], [3.192, 10.084, 5.791], [8.231, 4.339, 5.139], [9.584, 2.017, 12.067], [5.116, 2.912, 7.565], [6.744, 0.899, 8.354], [8.502, 6.805, 9.452], [7.1, 5.345, 5.82], [7.702, 2.66, 6.866], [7.386, 6.855, 8.324], [2.91, 8.952, 9.76], [7.171, 6.848, 5.14], [0.937, 4.401, 9.672], [4.862, 5.879, 9.363], [0.796, 9.324, 13.885], [7.474, 3.178, 10.908], [4.242, 9.856, 9.599], [10.014, 6.94, 9.967], [7.082, 9.465, 11.009], [1.708, 10.411, 6.423], [7.702, 8.119, 7.357], [9.097, 1.572, 5.05], [5.614, 2.524, 13.841], [3.924, 5.59, 12.677], [4.488, 10.1, 8.02], [6.295, 1.896, 7.163], [0.26, 8.332, 9.782], [2.251, 9.524, 13.251], [5.653, 8.899, 5.846], [4.717, 10.113, 6.411], [10.487, 3.394, 6.353], [2.049, 4.542, 10.883], [2.915, 5.832, 11.472], [3.676, 6.496, 10.223], [4.292, 6.27, 22.675], [0.659, 6.364, 19.104], [4.768, 2.632, 17.118], [5.731, 9.773, 21.148], [10.065, 2.9, 16.988], [5.527, 4.602, 17.109], [8.329, 6.522, 18.505], [7.207, 0.951, 18.552], [-0.509, 7.794, 18.39], [0.78, 9.723, 15.433], [-0.222, -0.274, 13.013], [5.801, 6.366, 19.006], [1.85, 6.272, 22.624], [0.48, 2.772, 21.143], [9.543, 9.772, 22.675], [4.616, 1.023, 20.857], [3.098, 3.062, 18.13], [4.824, 9.754, 16.827], [8.967, 1.305, 17.881], [9.865, 8.022, 20.86], [4.364, 6.44, 17.103], [4.617, 8.021, 20.861], [0.811, 4.484, 16.631], [9.866, 4.523, 20.859], [8.529, 0.884, 13.552], [1.85, 2.772, 22.616], [3.138, 5.97, 18.448], [8.396, 4.52, 22.252], [5.734, 2.772, 21.153], [7.064, 4.719, 18.488], [9.543, 6.271, 22.674], [6.948, 7.999, 18.486], [0.162, 7.405, 16.642], [4.616, 4.521, 20.86], [1.892, 1.02, 20.661], [6.116, 1.007, 16.925], [0.482, 6.273, 21.149], [1.85, 9.776, 22.621], [3.144, 4.52, 22.249], [7.101, 2.775, 22.631], [7.144, 4.517, 20.668], [8.393, 9.957, 14.997], [2.018, 1.365, 18.499], [1.089, 6.08, 15.542], [7.144, 1.027, 20.668], [0.602, 2.87, 18.979], [7.143, 8.022, 20.667], [4.291, 9.771, 22.672], [3.144, 1.02, 22.246], [8.44, 3.947, 17.42], [5.73, 6.271, 21.15], [6.16, 2.742, 18.912], [3.145, 8.02, 22.25], [7.101, 9.775, 22.621], [5.987, 9.784, 18.978], [1.894, 4.523, 20.662], [8.491, 9.235, 17.891], [8.396, 8.021, 22.251], [9.544, 2.77, 22.672], [9.865, 1.021, 20.857], [3.595, 8.375, 17.554], [3.027, 6.288, 15.607], [4.292, 2.769, 22.675], [0.682, 9.43, 18.927], [7.013, 1.946, 14.284], [9.698, 10.468, 16.367], [7.101, 6.273, 22.623], [5.975, 7.913, 16.763], [4.535, 9.828, 14.944], [1.894, 8.021, 20.666], [0.481, 9.772, 21.147], [8.397, 1.021, 22.251], [3.711, 7.775, 13.831], [1.336, 3.445, 13.12], [0.325, 7.719, 13.884], [2.323, 7.73, 18.822], [9.594, 1.796, 15.307], [0.461, 5.32, 13.73], [0.712, 0.801, 11.665], [5.734, 6.797, 12.32], [2.421, 1.767, 12.265], [4.583, 2.677, 15.105], [3.674, 0.741, 17.546], [3.394, 0.418, 13.844], [1.798, 4.582, 18.636], [6.474, 8.917, 13.972]]}, "run_times": ["melt and quench of 2 cells with the learned potential PET-MAD, 64 runs (158 atoms): 2,712 to 5,168 s each on 4 vCPUs (AMD EPYC, Intel Xeon).", "r²SCAN relaxation, 124 runs (158 atoms): 103 to 993 s each on 16 vCPUs (AMD EPYC, Intel Xeon).", "HSE06 single point, 3 runs (158 atoms): 887 to 1,082 s each on 16 vCPUs (Intel Xeon)."]}